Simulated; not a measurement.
{"formula": "Tl3MnSn2Te6", "space_group": "C2/m", "property": "plasma frequency and Fermi velocity", "method": {"name": "r²SCAN+rVV10", "program": "The DFT code and BoltzTraP2 26.3.1", "known_error": "In our tests on 28 metals, its plasma frequencies missed the measured ones by 13% in the median and were mostly too high, most of all in the magnets Fe and FeSn, at 1.7 and 2.6 times the measured."}, "notes": ["BoltzTraP2 interpolated the bands from 1161 irreducible k-points. The sums over the Fermi surface are at 300 K, without spin–orbit coupling. The plasma frequency is Drude's, unscreened. All electrons are taken to have one mean free path λ, which isn't calculated. Correlations that make electrons heavier are left out.", "These are the figures of the magnetic order that is given, and can change much with that order.", "The remaining notes are on the crystal's structure and ground state.", "r²SCAN+rVV10 can give a metal moments that are too large, or that the real one lacks, and can choose the wrong order."], "values": {"plasma_frequency_eV": 2.79, "rms_fermi_velocity_1e5_m_per_s": 4.29, "resistivity_times_mean_free_path_1e-16_ohm_m2": 29.9, "lowest_plasma_frequency_eV": 2.6, "highest_plasma_frequency_eV": 3.03, "resistivity_times_mean_free_path_along_best_axis_1e-16_ohm_m2": 25.4, "resistivity_times_mean_free_path_along_worst_axis_1e-16_ohm_m2": 34.5, "spin_polarisation_of_current_percent": 31}, "structure": {"cell": {"a": 7.495, "b": 12.936, "c": 8.036, "beta": 108.09}, "sites": [["Tl", "2a", 0, 0, 0], ["Tl", "4g", 0, 0.3233, 0], ["Mn", "2d", 0, 0.5, 0.5], ["Sn", "4h", 0, 0.1643, 0.5], ["Te", "4i", 0.2564, 0, 0.7199], ["Te", "8j", 0.2286, 0.3417, 0.7132]], "relaxed_in": "r²SCAN+rVV10", "starting_structure": "a calculated one from the Alexandria database"}, "ground_state": {"method": "r²SCAN+rVV10", "program": "dft", "energy_above_hull_meV_per_atom": 28, "magnetic_order": "ferromagnetic"}, "notes_on_the_results": {"notes": ["The plasma frequency is 3.03 eV at 9° from [10−1], 2.73 at 13° from [101] and 2.60 along b, with a root mean square of 2.79.", "The resistivity times λ is 25.4 × 10⁻¹⁶ Ω m² at 7° from [10−1], 31.1 at 12° from [101] and 34.5 along b, with a harmonic mean of 29.9.", "The mean plasma frequency is 2.26 eV for the majority spin and 1.65 eV for the minority spin, which add in squares. In these sums the two spins have 0.22 and 0.28 states per eV and atom, with root-mean-square velocities of 5.19 and 3.40 × 10⁵ m/s. With one relaxation time, the current's spin polarisation is 31%, in favour of the majority spin."]}, "run_times": {"this_property": ["r²SCAN+rVV10 single point with band energies, 8 runs (12 atoms, 294 k-points, spin-polarised): from 54 s (bands at 63 k-points) to 2.7 min (bands at 424 k-points) on 16 vCPUs (Intel Xeon), summing to 14 min.", "BoltzTraP2, band interpolation and Boltzmann transport, 4 runs (12 atoms, 8 bands): from 4 s (63 irreducible k-points) to 8 s (1,161 irreducible k-points) on 4 vCPUs (Intel Xeon), summing to 23 s.", "Together these used 3.8 vCPU-hours."]}}